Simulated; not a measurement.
{"material": "amorphous Si₈₉Na₁₁ oxide", "family": "silicate glasses and oxynitrides", "design": {"base": "Si", "second": "Na", "second_percent": 11, "third": null, "third_percent": 0, "fourth": null, "fourth_percent": 0, "nitrogen": 0}, "nominal_atomic_percent": {"Na": 3.88, "O": 64.73, "Si": 31.39}, "method": "One cell of this glass, which learned potentials quenched from the melt and DFT then relaxed. One cell's values scatter about the glass's. Springs kept the hot anions from pairing. So fast a quench leaves more disorder than a real glass has, and the composition may really crystallise or unmix. VASP then calculated the cells in r²SCAN+rVV10 at one k-point, without spin. A cell counts as relaxed if no force is over 0.15 eV/Å. A learned potential proposes how the ions follow a strain or a field, and directions in which it slides are pinned. That can leave one cell's modulus a fifth too high. The moduli are Voigt's averages, an upper bound. Neighbours are counted within 1.32 times the cation's usual distance to its three nearest anions, and their means are over the cations. The mean bond length averages each kind of bond's median. The formation energy is from the elements' crystals and molecules, whose runs had their own cutoff and k-meshes, with no correction. The electrons' responses are plain r²SCAN's. The spectrum is of independent electrons on a finer mesh, with the empty bands raised by HSE06's shift. Tauc's line is fitted where α is 30,000 to 200,000 per cm, and no gap is given where it ends well below the cells' lowest transitions. The index is at 633 nm, from ε∞ in a finite field, with that spectrum's dispersion.", "check_against_measurements": {"summary": "Against measurements on dense films and bulk glasses of oxides and oxynitrides, this method's mean error, and its root-mean-square error in a change, were: density 1% low and 5% (45 cases); Young's modulus 18% low and 21% (29 cases); index 1% high and 3% (34 cases); dielectric constant κ 3% low and 37% (76 cases); Tauc gap 13% low and 23% (31 cases, and 1 with no value). Over amorphous materials of all sorts, they were 1% high and 2% for 50 bond lengths, and 1% high and 13% for 53 coordination numbers. No formation energy or thermal conductivity was compared.", "properties": {"density": {"bar": "met", "least_change_taken_as_resolved": "12%"}, "Young's modulus": {"bar": "missed, with an error in a change of 21% (23% among films), against a bar of 11% and 64% for predicting no change", "least_change_taken_as_resolved": "26%"}, "refractive index": {"bar": "missed, with an error in a change of 4.1% among films, against a bar of 3.5% and 19% for predicting no change", "least_change_taken_as_resolved": "7%"}, "dielectric constant κ": {"bar": "missed, with an error in a change of 37% (45% among films), against a bar of 15% and 90% for predicting no change", "least_change_taken_as_resolved": "45%"}, "Tauc gap": {"bar": "missed, with an error in a change of 23%, against a bar of 9% and 39% for predicting no change", "least_change_taken_as_resolved": "26%"}, "mean bond length": {"bar": "missed, with an error in a change of 2.7% among films, against a bar of 2% and 22% for predicting no change", "least_change_taken_as_resolved": "4%"}, "mean coordination number": {"bar": "missed, with an error in a change of 13% (15% among films), against a bar of 10% and 69% for predicting no change", "least_change_taken_as_resolved": "17%"}}}, "atoms_in_the_cell": {"Na": 4, "O": 66, "Si": 32}, "density_g_per_cm3": 2.233, "youngs_modulus_gpa": 63.881, "mean_coordination": 4.167, "mean_bond_length_angstrom": 1.736, "formation_energy_ev_per_atom": -2.931, "bulk_modulus_gpa": 36.415, "shear_modulus_gpa": 26.449, "failures": [], "structure_from_the_learned_potential": {"cubic_cell_side_angstrom": 11.528, "positions_angstrom": {"Na": [[11.116, 8.304, 11.241], [3.543, 1.479, 6.027], [5.885, 10.999, 11.014], [7.108, 9.203, 2.476]], "O": [[2.261, 4.502, 0.293], [6.608, 5.945, 10.157], [7.654, 5.827, 7.827], [1.209, 9.843, 10.676], [8.713, 2.08, 8.915], [10.407, 2.812, 2.698], [5.959, 2.055, 1.375], [2.943, 6.8, 6.916], [8.011, 2.105, 3.179], [1.603, 6.745, 3.014], [5.013, 5.85, 8.137], [10.119, 0.979, 4.49], [6.492, 3.675, 8.661], [10.011, 6.209, 6.915], [2.882, 2.071, 0.97], [2.667, 8.951, 3.148], [1.292, 6.925, 0.623], [6.831, 6.008, 1.234], [3.678, 9.286, 9.852], [7.285, 10.911, 3.921], [10.31, 10.623, 11.269], [11.309, 10.313, 3.796], [9.501, 8.703, 7.594], [9.022, 5.758, 11.368], [7.705, 10.485, 0.545], [7.183, 3.798, 11.456], [6.902, 6.741, 3.554], [5.483, 6.776, 5.773], [7.395, 10.25, 7.261], [6.626, 1.267, 7.662], [10.787, 7.707, 3.729], [5.417, 11.427, 5.845], [9.556, 9.36, 1.984], [7.914, 5.49, 5.396], [9.597, 0.457, 1.87], [0.494, 7.578, 7.815], [0.122, 5.338, 10.504], [2.483, 0.077, 2.624], [6.36, 4.089, 3.057], [2.609, 10.242, 7.612], [11.304, 4.816, 1.377], [2.094, 1.51, 7.604], [4.72, 8.505, 7.581], [3.009, 8.578, 0.765], [2.001, 2.61, 10.018], [8.824, 4.968, 2.564], [5.572, 1.569, 3.903], [0.393, 0.544, 9.557], [9.434, 10.252, 5.596], [9.214, 3.696, 6.903], [2.714, 10.949, 5.052], [10.085, 7.075, 9.461], [4.503, 3.333, 11.0], [1.512, 8.821, 5.811], [11.33, 2.698, 8.36], [5.1, 10.889, 8.407], [0.854, 6.36, 5.51], [11.065, 5.101, 3.882], [0.327, 11.151, 6.19], [4.733, 10.578, 3.459], [6.415, 1.651, 10.289], [7.743, 8.165, 5.662], [0.845, 0.469, 0.624], [0.535, 8.94, 1.757], [9.566, 4.438, 9.266], [3.299, 11.124, 0.131]], "Si": [[10.112, 5.613, 10.176], [10.362, 4.408, 2.616], [2.769, 9.648, 11.137], [9.507, 1.518, 3.074], [6.479, 2.454, 2.886], [4.533, 6.98, 7.08], [10.9, 9.079, 2.855], [1.49, 7.391, 6.534], [2.884, 3.124, 11.262], [6.99, 6.828, 5.172], [1.898, 7.996, 1.908], [9.809, 3.136, 8.336], [0.927, 5.396, 0.396], [7.095, 2.18, 8.889], [3.962, 9.729, 8.329], [10.675, 11.099, 5.053], [2.38, 0.561, 1.114], [8.492, 9.347, 6.494], [6.414, 5.291, 8.696], [7.439, 5.394, 11.417], [10.411, 7.421, 7.906], [6.181, 11.304, 7.253], [0.258, 11.189, 10.882], [9.186, 10.675, 0.993], [1.757, 10.365, 6.221], [3.12, 10.424, 3.539], [8.74, 5.236, 6.761], [5.875, 11.472, 4.237], [7.267, 5.397, 2.681], [0.344, 6.496, 3.994], [5.952, 2.737, 11.442], [1.155, 1.818, 8.802]]}}, "structure_relaxed_by_dft": {"cubic_cell_side_angstrom": 11.503, "positions_angstrom": {"Na": [[11.078, 8.281, 11.229], [3.538, 1.546, 5.93], [5.864, 10.945, 10.931], [7.102, 9.177, 2.475]], "O": [[2.265, 4.491, 0.278], [6.601, 5.935, 10.131], [7.637, 5.807, 7.792], [1.208, 9.806, 10.65], [8.709, 2.058, 8.899], [10.376, 2.807, 2.668], [5.937, 2.045, 1.382], [2.946, 6.816, 6.88], [7.981, 2.111, 3.177], [1.582, 6.717, 3.004], [4.996, 5.829, 8.114], [10.086, 0.994, 4.478], [6.487, 3.661, 8.649], [10.003, 6.195, 6.906], [2.88, 2.072, 0.969], [2.641, 8.922, 3.168], [1.295, 6.917, 0.613], [6.792, 5.991, 1.23], [3.689, 9.246, 9.844], [7.279, 10.897, 3.904], [10.28, 10.589, 11.237], [11.288, 10.306, 3.79], [9.491, 8.691, 7.586], [9.004, 5.736, 11.355], [7.669, 10.448, 0.534], [7.181, 3.777, 11.431], [6.889, 6.746, 3.54], [5.481, 6.761, 5.756], [7.384, 10.232, 7.265], [6.616, 1.273, 7.628], [10.751, 7.7, 3.734], [5.397, 11.375, 5.834], [9.522, 9.344, 1.987], [7.916, 5.48, 5.365], [9.561, 0.462, 1.851], [0.504, 7.565, 7.825], [0.122, 5.311, 10.477], [2.479, 0.071, 2.621], [6.319, 4.086, 3.07], [2.607, 10.208, 7.618], [11.283, 4.825, 1.382], [2.105, 1.468, 7.562], [4.739, 8.494, 7.57], [3.009, 8.565, 0.785], [2.016, 2.58, 9.982], [8.791, 4.959, 2.55], [5.541, 1.56, 3.91], [0.393, 0.531, 9.523], [9.412, 10.238, 5.581], [9.205, 3.675, 6.877], [2.707, 10.94, 5.054], [10.054, 7.058, 9.453], [4.507, 3.319, 10.962], [1.476, 8.833, 5.814], [11.325, 2.691, 8.339], [5.095, 10.875, 8.409], [0.848, 6.359, 5.507], [11.019, 5.086, 3.888], [0.316, 11.16, 6.191], [4.724, 10.534, 3.455], [6.418, 1.625, 10.271], [7.739, 8.155, 5.652], [0.84, 0.462, 0.619], [0.526, 8.922, 1.754], [9.541, 4.421, 9.238], [3.289, 11.104, 0.12]], "Si": [[10.085, 5.59, 10.157], [10.328, 4.403, 2.607], [2.768, 9.618, 11.117], [9.473, 1.52, 3.058], [6.447, 2.452, 2.893], [4.534, 6.971, 7.062], [10.869, 9.07, 2.857], [1.483, 7.397, 6.527], [2.889, 3.114, 11.225], [6.987, 6.82, 5.157], [1.888, 7.976, 1.911], [9.8, 3.117, 8.312], [0.93, 5.386, 0.389], [7.089, 2.168, 8.869], [3.967, 9.705, 8.323], [10.649, 11.094, 5.045], [2.375, 0.564, 1.113], [8.481, 9.335, 6.49], [6.401, 5.277, 8.673], [7.42, 5.378, 11.395], [10.395, 7.406, 7.902], [6.166, 11.281, 7.241], [0.254, 11.154, 10.85], [9.152, 10.649, 0.984], [1.748, 10.376, 6.233], [3.11, 10.396, 3.546], [8.734, 5.219, 6.735], [5.861, 11.435, 4.23], [7.234, 5.389, 2.678], [0.328, 6.479, 3.995], [5.949, 2.717, 11.417], [1.17, 1.796, 8.766]]}}, "run_times": ["melt and quench on the learned potential PET-MAD-S 1.6 (with VASP's single points, to correct its pressure), 4 runs (99 to 102 atoms): 3,911 to 7,192 s each on 4 vCPUs (AMD EPYC, Intel Xeon).", "r²SCAN+rVV10 relaxation in VASP, 6 runs (99 to 102 atoms): 527 to 1,505 s each on 16 vCPUs (AMD EPYC, Intel Xeon).", "r²SCAN response to a field in VASP, 4 runs (99 to 102 atoms): 1,385 to 2,075 s each on 16 vCPUs (AMD EPYC).", "r²SCAN response to a field in VASP (again, by damped steps, as the Born charges had missed their sum rule), 3 runs (99 to 102 atoms): 953 to 2,280 s each on 16 vCPUs (AMD EPYC, Intel Xeon).", "r²SCAN+rVV10 force constants in VASP, 4 runs (99 to 102 atoms): 1,173 to 1,344 s each on 16 vCPUs (AMD EPYC, Intel Xeon).", "r²SCAN+rVV10 elastic constants in VASP, 6 runs (99 to 102 atoms): 1,652 to 2,419 s each on 16 vCPUs (AMD EPYC, Intel Xeon).", "HSE06 levels in VASP, 4 runs (99 to 102 atoms): 138 to 182 s each on 16 vCPUs (AMD EPYC, Intel Xeon).", "r²SCAN optical spectrum in VASP, 4 runs (99 to 102 atoms): 458 to 611 s each on 16 vCPUs (AMD EPYC, Intel Xeon).", "melt and quench on the learned potential PET-MAD-S 1.6, 2 runs (102 atoms): 3,162 to 3,331 s each on 4 vCPUs (Intel Xeon)."]}